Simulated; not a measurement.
{"formula": "K3TaPo3Se", "space_group": "R3m", "property": "orbital make-up of the electronic states", "method": {"name": "r²SCAN+rVV10, with Löwdin's projections of the states", "program": "our DFT code", "known_error": "In our tests on 61 crystals, our DFT code and VASP agreed within 0.05 eV on a centre and 1 point on a share nine times in ten, but another choice of orbitals often changes a share by 10 to 60% of itself, and typically moves a centre by 0.1 eV, or by 0.3 for an early metal's d and 0.7 for a metal's p."}, "notes": ["Our DFT code projects the states on free atoms' orbitals, made orthogonal by Löwdin's method, and our own script averages over energy, so counts and shares are approximate.", "A shell's centre is the mean energy of the middle 80% of its filled states, over all its element's atoms, and its marks are the means around their 10% and 90% points. Its count includes its share of the bonds, so a formally empty shell has one too.", "Energies are from the valence-band top, and states are counted down to −17 eV. A shell may have gaps between its marks, so its centre is a mean and needn't be a level. Weight in a distant band can pull a mark far out, and the centre too.", "The shares of the highest filled and the lowest empty state are means over any states that are degenerate with them. Those within 0.3 eV can differ, since a flatter band nearby can outweigh that state.", "The rest of the states lies in shells that aren't named, such as most elements' outer s, or in no orbital, as between the atoms. Most metals' empty p shells aren't projected on, so their neighbours' counts and shares take in part of that weight.", "These states are calculated without spin–orbit coupling, which would split Po 6p, Se 4p and Ta 5d.", "The remaining notes are on the crystal's structure and ground state.", "One compound that might be among its lowest competing phases, Ta₂₁Po₁₃ (structure by analogy, space group P6mm, with 136 atoms in its primitive cell), went uncalculated, so the energy above the hull may be too low.", "Nearly all the compounds of Po from which the hull is built are copies of like elements' compounds, so a missing competing phase is likelier than usual.", "Without spin–orbit coupling, the gap in r²SCAN+rVV10 of a compound of Pb, Bi or Po can be far wider than the real one, as it is in PbTe and Bi₂Te₃.", "With spin–orbit coupling a gap in r²SCAN+rVV10 is usually too narrow, so it needn't be nearer the real one than the gap without."], "structure": {"cell": {"a": 12.155, "c": 7.19}, "sites": [["K", "9b", 0.1526, 0.8474, 0], ["Ta", "3a", 0, 0, 0.6299], ["Po", "9b", 0.1228, 0.8772, 0.5095], ["Se", "3a", 0, 0, 0.959]], "relaxed_in": "r²SCAN+rVV10", "starting_structure": "a guess, made by putting other elements into another crystal's structure, with its cell estimated from like compounds, by learned potentials and a fit to DFT's volumes"}, "values": {"filled_shells": {"K 3p": {"electrons_per_atom": 6.0, "centre_eV": -14.23, "lower_mark_eV": -14.3, "upper_mark_eV": -14.2}, "Ta 5d": {"electrons_per_atom": 3.7, "centre_eV": -2.29, "lower_mark_eV": null, "upper_mark_eV": -1.3}, "Po 6p": {"electrons_per_atom": 4.7, "centre_eV": -1.65, "lower_mark_eV": -2.9, "upper_mark_eV": -0.7}, "Se 4p": {"electrons_per_atom": 4.7, "centre_eV": -2.49, "lower_mark_eV": -3.5, "upper_mark_eV": -1.1}}, "shares_within_0.3_eV_of_the_valence_band_top_percent": {"Po 6p": 95, "Ta 5d": 2, "Se 4p": 1, "the rest": 2}, "shares_within_0.3_eV_of_the_conduction_band_bottom_percent": {"Ta 5d": 66, "Po 6p": 13, "Se 4p": 6, "the rest": 16}, "shares_of_the_highest_filled_state_percent": {"Po 6p": 99, "the rest": 1}, "shares_of_the_lowest_empty_state_percent": {"Ta 5d": 72, "Se 4p": 6, "Po 6p": 4, "the rest": 18}}, "ground_state": {"method": "r²SCAN+rVV10", "program": "our DFT code", "energy_above_hull_meV_per_atom": 28, "magnetic_order": "none"}, "notes_on_the_results": {"notes": ["Part of Ta 5d lies far down, among the s bands, which pull its lower mark down to −5.7 eV, so that isn't given as a value.", "The highest energy at which K 3p holds most of the states is −14.16 eV, and the next band begins 1.35 eV above that."]}, "run_times": {"this_property": ["Our DFT code, r²SCAN+rVV10 single point with density of states (8 atoms, 5×5×5 k-mesh, 10×10×10 k-mesh for the density of states): 65 s on 16 vCPUs (Intel Xeon)."]}}